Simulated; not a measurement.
{"material": "amorphous Hf₅₉Si₃₀Zr₁₁ oxide", "nominal_atomic_percent": {"Hf": 19.67, "O": 66.67, "Si": 10.0, "Zr": 3.67}, "how_its_cells_were_made": "The learned potential PET-MAD-S 1.6 cooled 6 melts of about 100 atoms (starting temperature 4300 to 4400 K) at 95 to 98 K/ps, with its pressure corrected to DFT's, to 45% of their starting temperature, and then to 300 K in a few ps. VASP, in r²SCAN+rVV10 without spin, then relaxed each glass's atoms and volume at 0 K. Springs kept the hot anions from pairing. So fast a quench leaves more disorder than a real glass has, and the composition may really crystallise or unmix.", "cell": "Number 4 of 6. One cell's values scatter about the glass's.", "atoms_in_the_cell": {"Hf": 19, "O": 66, "Si": 10, "Zr": 4}, "structure": {"method": "A learned potential's quench, last relaxed in r²SCAN+rVV10 by our DFT code.", "cubic_cell_side_angstrom": 10.897, "positions_angstrom": {"Hf": [[6.65, 7.93, 4.65], [5.76, 1.25, 7.76], [0.22, 4.64, 2.4], [8.46, 6.72, 2.02], [0.69, 10.68, 10.44], [3.2, 5.81, 4.91], [10.0, 9.5, 2.86], [5.61, 3.46, 0.12], [9.37, 8.22, 10.09], [5.91, 6.67, 0.05], [5.87, 5.0, 3.37], [3.58, 2.66, 2.59], [6.08, 5.54, 7.77], [8.57, 4.76, 10.29], [1.6, 9.4, 4.98], [8.44, 1.61, 1.5], [0.24, 1.48, 3.18], [3.07, 10.32, 7.62], [7.37, 0.09, 4.1]], "O": [[3.95, 4.2, 3.92], [0.92, 10.52, 3.42], [9.56, 5.21, 1.1], [2.57, 0.06, 9.53], [5.37, 3.42, 2.1], [3.58, 2.49, 0.54], [3.22, 9.22, 3.26], [4.26, 5.17, 10.79], [5.29, 2.09, 9.55], [10.15, 6.35, 3.12], [10.78, 8.47, 4.43], [0.18, 1.86, 5.09], [10.03, 6.39, 9.34], [7.14, 9.48, 5.91], [4.03, 6.86, 1.62], [8.24, 8.84, 3.62], [5.13, 10.15, 7.81], [1.74, 5.15, 1.04], [9.65, 8.34, 1.22], [2.11, 7.51, 5.38], [0.07, 3.34, 7.25], [6.64, 1.37, 5.73], [4.98, 6.68, 4.29], [10.02, 3.63, 9.7], [6.66, 5.48, 1.51], [0.62, 8.59, 9.66], [6.63, 8.03, 1.53], [5.67, 9.76, 3.82], [6.53, 7.08, 6.53], [9.76, 10.23, 9.55], [10.46, 0.4, 1.22], [10.59, 4.37, 4.64], [3.58, 10.24, 5.51], [2.65, 3.81, 8.61], [1.77, 6.24, 8.54], [0.85, 1.77, 9.48], [6.43, 4.86, 9.76], [1.29, 10.14, 6.74], [10.1, 6.48, 6.57], [6.44, 3.29, 7.32], [6.61, 4.03, 4.87], [1.79, 9.78, 0.91], [1.71, 5.67, 3.6], [4.1, 5.48, 7.11], [7.99, 6.75, 10.73], [5.78, 7.21, 8.96], [2.63, 7.35, 10.7], [7.48, 6.31, 3.76], [8.77, 2.92, 5.87], [1.83, 5.03, 6.21], [3.75, 1.42, 7.59], [9.47, 1.52, 8.24], [1.6, 2.89, 2.7], [7.6, 3.25, 0.5], [8.63, 8.02, 8.12], [8.15, 5.35, 8.03], [7.16, 1.72, 3.06], [5.07, 9.78, 0.59], [9.3, 0.39, 3.55], [7.44, 0.03, 8.19], [7.51, 10.53, 1.72], [8.08, 1.06, 10.5], [7.36, 9.19, 10.22], [3.01, 8.49, 8.39], [3.98, 0.9, 3.37], [9.91, 2.86, 2.28]], "Si": [[1.92, 7.68, 9.22], [10.38, 3.16, 5.72], [2.55, 5.11, 7.66], [9.27, 6.51, 7.9], [6.69, 9.51, 0.78], [4.17, 10.33, 4.01], [10.6, 2.6, 8.64], [8.65, 0.48, 9.16], [3.03, 5.95, 0.64], [7.18, 2.94, 5.87]], "Zr": [[6.71, 8.87, 7.82], [3.05, 2.08, 9.47], [3.43, 8.89, 1.29], [0.26, 6.45, 4.92]]}}, "density": {"method": "The volume that VASP's r²SCAN+rVV10 gave after the learned potential's quench.", "known_error": "It was 4% from the measured density (root mean square) in 45 oxide glasses and dense films.", "g_per_cm3": 6.54}, "thermal_conductivity": {"method": "Calculated by the harmonic theory of Allen and Feldman, in r²SCAN+rVV10 without spin, by our plane-wave PAW DFT code. That relaxed the cell's atoms again at its volume, to 0.003 eV/Å, and found its force constants by perturbation theory, at 500 eV and Γ. They were interpolated to 4×4×4 wavevectors, with the long-ranged forces of the Born charges. A mode's diffusivity sums its couplings to the others by the heat flux, and we gave that sum's delta function a Gaussian's standard deviation of 1.2 meV, which is four spacings of the lower half of the modes. The modes have Bose–Einstein statistics, and the structure is frozen at every temperature. Anharmonicity, the long free paths of sound waves, any electrons' heat and a film's interfaces are left out.", "known_error": "It usually reads low, and it failed its check on films. For about 55 bulk oxide glasses at room temperature, it gave a median 0.8 of the measured value, and 0.65 to 1.1 for eight in ten. About a quarter of those were measured as diffusivities, which we multiplied by our own heat capacities. For 19 oxide and nitride films the median was 0.8 too, but that range was 0.5 to 1.6, and it predicted the changes between one laboratory's films no better than assuming none. In–Zn and In–Ga–Zn oxides read 0.45 to 0.75, and no oxide of Hf or Zr could be checked. Other temperatures are nearly unchecked, and the cold values can be much lower still, as Si₃N₄'s was at 100 K.", "at_300_k_w_per_m_k": 0.701, "along_x_y_and_z_at_300_k_w_per_m_k": [0.704, 0.75, 0.648], "by_temperature_w_per_m_k": {"100 K": 0.365, "150 K": 0.49, "200 K": 0.582, "250 K": 0.65, "300 K": 0.701, "400 K": 0.767, "500 K": 0.805, "600 K": 0.829}}, "dielectric_response": {"method": "Perturbation theory in r²SCAN+rVV10 by our DFT code, on a shifted 2×2×2 mesh, with the ions' part from the harmonic modes at Γ. One soft mode can dominate that part in a cell.", "known_error": "These weren't themselves checked against measurements. In 356 oxide cells both constants were a median 2% above those of a method in VASP, whose static constant erred by about 25% against measured oxides. That one was 1.6 to 1.8 times too high for five of nine films with much La or Zr, and only 0.4 to 0.6 of the four highest measured constants, those of Nb₂O₅, SrTa₂O₆, LaLuO₃ and a bismuth borate.", "electronic_dielectric_constant": 3.6, "static_dielectric_constant": 12.2, "mean_born_charges_e": {"Hf": 4.78, "O": -2.21, "Si": 3.58, "Zr": 4.79}}, "run_times": ["r²SCAN+rVV10 relaxation, perturbation theory with a field and Allen–Feldman sums in our DFT code (99 atoms): 658 s on 16 vCPUs (AMD EPYC)."]}